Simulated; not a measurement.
{"property": "formation energy and charge levels of a defect in a 2D semiconductor or insulator", "host": "monolayer GeSe (puckered)", "formula": "GeSe", "defect": "an adatom of Ge", "symbol": "Ge_ad", "series": ["Adatoms on monolayer GeSe, with what is put in changing", "Monolayers with Ge as an adatom, with the host changing"], "method": "Plane-wave PAW DFT in our DFT code, on a free-standing monolayer that repeats only in its plane, with no symmetry and no vibrations. r²SCAN+rVV10 made 107 rough relaxations in a cell of 48 sites at one k-point, from different sites, remade bonds, random moves and net spins, and from the lowest neutral shapes among 120 relaxations in the learned potential PET-MAD and in another. r²SCAN+rVV10 relaxed the lowest few at each charge in the main cell of 100 sites at Γ, and HSE06, which has no dispersion here, relaxed the lowest few of those, and each charge's shape at the next. r²SCAN+rVV10 also tried HSE06's lowest. rev-vdW-DF2 relaxed only r²SCAN+rVV10's lowest, or failing that HSE06's. Each of these three functionals has its own lattice, which is held. Forces were brought under 0.025 eV/Å. The charges from −2 to +2 were tried. The screened hybrid is a single point on HSE06's structure. It is r²SCAN with a share of exact exchange that follows the sheet's calculated screening, from 8% at short range to 100% at long range. Spin–orbit coupling is only in the values that name it, which are single points with any moment along the normal. Each listed charge's lowest state in the main cell was tested by our DFT code's search for lower electronic states. A charged cell is corrected to a lone defect by our own form of the dielectric-slab correction (after Komsa and others, Phys. Rev. X 4, 031044), with r²SCAN+rVV10's static polarisabilities and the far atoms' potentials.", "lab_check_and_known_error": "This kind missed its lab check for levels, sites and ionisation energies, and passed it for the type of doping. The levels were measured by tunnelling in Mo and W dichalcogenides on substrates, while these sheets are free, and are themselves uncertain by 0.1 to 0.35 eV. With spin–orbit shifts added, HSE06's one-electron levels missed 21 measured depths by 0.30 eV on average (14% of the gap, against a mark of 10%), mostly by being shallower, and ordered 87% of clearly different pairs rightly. Its charge transition levels missed 12 by 0.29 eV (15%), the screened hybrid's by 0.27 (14%), and both ordered only 55% rightly. HSE06 had the measured type of doping in 24 of 26 cases, and the site, shape or spin in 10 of 14, some of them measured on thicker crystals, and two hosts' ionisation energies missed by 3% on average. Before doubtful measurements were set aside those were 25 of 29, 10 of 15 and, for three hosts, 6%. No formation energy was checked against a measurement. In r²SCAN+rVV10, and mostly in Mo and W dichalcogenides, a cell about twice as large moved formation energies and levels by 0.02 eV on average (under 1% of the mean energy or gap), though a shallow carrier's can move by 0.2. In that functional VASP repeated 49 formation energies to 0.02 eV on average (0.7% of their mean size), and 99 levels to under 0.01 eV (0.3% of the gap). In 59 cases from across this kind, a search with three times the starts found an HSE06 state that was over 0.1 eV lower (4% of a typical gap) at 10 of 195 charges, by up to 0.85 eV, though at none in a Mo or W dichalcogenide.", "definitions": "A defect counts as named while its guests stay near their sites and no other atom leaves its own by most of a bond. Other defects of the same atoms, such as swaps, weren't searched in full. Charge transition levels are thermodynamic, between the lowest shapes and spins found at each charge, and include the weakly screened energy of charging a sheet in vacuum. Of the band gaps, only the screened hybrid's and G₀W₀'s have that energy too, so a level just beyond another method's edge (a negative depth) can be inside a free sheet's gap. The screened hybrid's depths can be a few tenths of an eV too large, as its gap is mostly wider than G₀W₀'s and lacks spin–orbit coupling. A substrate or a dielectric would narrow the gap, and make donors and acceptors shallower. A carrier spreads over the cell if its mean weight on the outer half of the atoms is over 60% of that on all. A charge that is only such a carrier isn't counted, and a method that doesn't hold a charge has no value for its levels. A defect that is positive at mid-gap acts as a donor, and one that is negative as an acceptor, while a neutral one may still be a deep trap. There two charges are given where a level lies within 0.1 eV, and a neutral defect's spread carrier counts as given up. The screening length is 2π times the in-plane polarisability. One-electron levels are Kohn–Sham eigenvalues above that method's valence band, aligned by the far atoms with no charge correction. They're among the ten bands on either side of the last filled one, less those that spread over the cell. Without spin or spin–orbit coupling each holds two electrons. HSE06's solid reservoirs have r²SCAN+rVV10's cells, which are scaled to its own minimum unless they hold layers, chains or molecules. In a limit that is rich in one of the host's elements, the monolayer sets the other's, and no further compound is considered. A method in which the monolayer is unstable against its elements has no such limits. Heights count from the bent sheet, and nearest atoms are in Å from the defect's middle, with z along the normal. Moments are Hirshfeld's. A small v is a vacancy.", "notes": ["In HSE06 and r²SCAN+rVV10 neutral Ge_ad is metastable, since the same atoms are lower as another defect, which is described at the end. No barrier between them was calculated, and no other neutral value is of that form.", "Ge_ad(-2) bends or strains the whole cell, so its energy depends on the cell's size.", "Ge_ad(-2) fits the model of its charge poorly, so its correction is less sure.", "Ge_ad(-2) ended with another shape in rev-vdW-DF2 than it started with.", "In HSE06 the charge +2 is stable over less than 0.15 eV, which is within the method's error.", "In HSE06 and the screened hybrid the charge -2 is stable over less than 0.15 eV, which is within the method's error."], "host_values": {"lattice_constants_Å": {"HSE06": [3.798, 4.605], "r²SCAN+rVV10": [3.765, 4.633], "rev-vdW-DF2": [3.96, 4.285]}, "bonds_in_HSE06_Å": {"Ge–Se": [2.52, 2.57]}, "band_gap_eV": {"HSE06": 1.91, "screened hybrid": 2.65, "r²SCAN+rVV10": 1.61, "rev-vdW-DF2": 1.19, "r²SCAN+rVV10 with spin–orbit coupling": 1.57, "G₀W₀ from r²SCAN, on HSE06's structure": 2.65}, "valence_band_from_the_vacuum_eV": {"HSE06": -5.12, "screened hybrid": -5.51, "r²SCAN+rVV10": -4.99, "rev-vdW-DF2": -4.71, "r²SCAN+rVV10 with spin–orbit coupling": -4.97}, "static_screening_length_in_r²SCAN+rVV10_Å": 46.0, "carriers_trapped_by_the_perfect_sheet": {"about": "In the same cells and methods, the sheet with no defect was searched for a pair of holes or of electrons that traps itself, from joined atoms and broken bonds, and in HSE06 for a single carrier, from a few distortions. A positive depth means that they are lower trapped than in the band, and a negative one that the state is metastable. No barrier to trapping was calculated, and none of this was checked against a measurement.", "states": [{"carriers": "an electron", "structure_in_HSE06": "No bond is made or broken. The largest moment is 0.23 μB, on Ge.", "transition": "(0/-1)", "below_the_conduction_band_eV": {"HSE06": -0.34, "screened hybrid": 0.04}}, {"carriers": "two electrons", "structure_in_HSE06": "Of the host's atoms, these have drawn together: Ge–Ge from 3.94 to 2.61 Å, Ge–Se from 3.45 to 2.61 Å and Ge–Se from 3.45 to 2.74 Å. Of the host's atoms, these have drawn apart: Ge–Se from 2.57 to 3.12 Å, Ge–Se from 2.57 to 3.16 Å and Ge–Se from 2.57 to 3.47 Å. The sheet bends by 0.3 Å across the cell.", "transition": "(0/-2)", "below_the_conduction_band_eV": {"HSE06": -0.17, "screened hybrid": 0.22, "r²SCAN+rVV10": -0.33}}]}, "formation_energy_eV_per_formula_unit": {"HSE06": -0.36, "r²SCAN+rVV10": -0.17, "rev-vdW-DF2": -0.29}}, "formation_energy_when_neutral_eV": {"caution": "Some of these results are doubtful; see the notes after them.", "from diamond-structure Ge": {"HSE06": 1.57, "r²SCAN+rVV10": 1.65, "rev-vdW-DF2": 1.61}, "Ge-rich": {"HSE06": 1.57, "r²SCAN+rVV10": 1.65, "rev-vdW-DF2": 1.61}, "Se-rich": {"HSE06": 1.93, "r²SCAN+rVV10": 1.82, "rev-vdW-DF2": 1.9}, "notes_on_the_results": {"caution": ["At the charge 0 the same atoms were 0.1 eV lower as another defect, in HSE06, which isn't counted."]}}, "energy_released_as_the_free_neutral_atom_joins_the_sheet_eV": {"HSE06": 2.16, "r²SCAN+rVV10": 2.41, "rev-vdW-DF2": 2.22}, "charge_with_the_Fermi_level_at_mid_gap": {"HSE06": "0", "screened hybrid": "0", "r²SCAN+rVV10": "0", "rev-vdW-DF2": "0"}, "charges_stable_within_the_gap": {"HSE06": [2, 1, 0, -1, -2], "screened hybrid": [2, 1, 0, -1, -2]}, "charge_transition_levels": [{"transition": "(+2/+1)", "from_the_vacuum_eV": {"HSE06": -4.97, "screened hybrid": -5.13, "r²SCAN+rVV10": -5.16, "rev-vdW-DF2": -4.76, "r²SCAN+rVV10 with spin–orbit coupling": -5.16}, "above_the_valence_band_eV": {"HSE06": 0.14, "screened hybrid": 0.39, "r²SCAN+rVV10": -0.17, "rev-vdW-DF2": -0.04, "r²SCAN+rVV10 with spin–orbit coupling": -0.19}, "below_the_conduction_band_eV": {"HSE06": 1.77, "screened hybrid": 2.27, "r²SCAN+rVV10": 1.78, "rev-vdW-DF2": 1.23, "r²SCAN+rVV10 with spin–orbit coupling": 1.76}}, {"transition": "(+1/0)", "caution": "Some of these results are doubtful; see the notes after them.", "from_the_vacuum_eV": {"HSE06": -4.63, "screened hybrid": -4.65, "r²SCAN+rVV10": -4.64, "rev-vdW-DF2": -4.58, "r²SCAN+rVV10 with spin–orbit coupling": -4.64}, "above_the_valence_band_eV": {"HSE06": 0.48, "screened hybrid": 0.86, "r²SCAN+rVV10": 0.35, "rev-vdW-DF2": 0.13, "r²SCAN+rVV10 with spin–orbit coupling": 0.33}, "below_the_conduction_band_eV": {"HSE06": 1.42, "screened hybrid": 1.79, "r²SCAN+rVV10": 1.26, "rev-vdW-DF2": 1.06, "r²SCAN+rVV10 with spin–orbit coupling": 1.24}, "notes_on_the_results": {"caution": ["At the charge 0 the same atoms were 0.1 eV lower as another defect, in HSE06, which isn't counted."]}}, {"transition": "(0/-1)", "caution": "Some of these results are doubtful; see the notes after them.", "from_the_vacuum_eV": {"HSE06": -3.45, "screened hybrid": -3.54, "r²SCAN+rVV10": -3.54, "rev-vdW-DF2": -3.63, "r²SCAN+rVV10 with spin–orbit coupling": -3.54}, "above_the_valence_band_eV": {"HSE06": 1.67, "screened hybrid": 1.98, "r²SCAN+rVV10": 1.45, "rev-vdW-DF2": 1.09, "r²SCAN+rVV10 with spin–orbit coupling": 1.43}, "below_the_conduction_band_eV": {"HSE06": 0.24, "screened hybrid": 0.68, "r²SCAN+rVV10": 0.16, "rev-vdW-DF2": 0.1, "r²SCAN+rVV10 with spin–orbit coupling": 0.14}, "notes_on_the_results": {"caution": ["At the charge 0 the same atoms were 0.1 eV lower as another defect, in HSE06, which isn't counted."]}}, {"transition": "(-1/-2)", "caution": "Some of these results are doubtful; see the notes after them.", "from_the_vacuum_eV": {"HSE06": -3.24, "screened hybrid": -3.21, "r²SCAN+rVV10": -3.22, "rev-vdW-DF2": -3.26, "r²SCAN+rVV10 with spin–orbit coupling": -3.22}, "above_the_valence_band_eV": {"HSE06": 1.87, "screened hybrid": 2.31, "r²SCAN+rVV10": 1.77, "rev-vdW-DF2": 1.45, "r²SCAN+rVV10 with spin–orbit coupling": 1.75}, "below_the_conduction_band_eV": {"HSE06": 0.04, "screened hybrid": 0.35, "r²SCAN+rVV10": -0.17, "rev-vdW-DF2": -0.26, "r²SCAN+rVV10 with spin–orbit coupling": -0.19}, "notes_on_the_results": {"caution": ["In the screened hybrid the perfect sheet's own level for trapped electrons is deeper than this one or within 0.2 eV of it, so in this step the defect holds them little better, if at all."]}}], "agreement_of_the_methods": "HSE06, r²SCAN+rVV10 and rev-vdW-DF2 agree on the sign of the formation energy from the elements, and span 0.08 eV, or 5% of the largest. HSE06, screened hybrid, r²SCAN+rVV10 and rev-vdW-DF2 agree on its charge at mid-gap. From the vacuum, the 4 functionals' (+2/+1) levels span 0.40 eV, or 21% of HSE06's gap. From the vacuum, the 4 functionals' (+1/0) levels span 0.07 eV, or 4% of HSE06's gap. From the vacuum, the 4 functionals' (0/-1) levels span 0.18 eV, or 9% of HSE06's gap. From the vacuum, the 4 functionals' (-1/-2) levels span 0.05 eV, or 3% of HSE06's gap.", "states": [{"charge": 2, "method": "HSE06", "net_spin_μB": 0, "structure": "One Ge lies 1.31 Å beyond the sheet's outer plane of atoms, in a hollow, with 1 Ge at 2.55 Å and 2 Se at 2.55 Å. The sheet bends by 0.3 Å across the cell.", "Bader_charges_e": ["Ge +0.63"], "one_electron_levels_in_the_gap_eV": {"HSE06": ["1.57: empty, 70% on Ge, 31% on Se", "1.64: empty, 69% on Ge, 31% on Se"], "r²SCAN+rVV10 with spin–orbit coupling": ["1.16 (×2): empty", "1.24 (×2): empty"]}, "charge_correction_eV": 2.35, "nearest_atoms": ["Ge 0.00 0.00 2.36", "Se -1.78 1.07 0.88", "Se 1.79 1.07 0.89", "Ge 0.00 -2.02 0.80", "Ge 0.00 3.01 0.95"], "next_states_found": [{"higher_by_eV": {"HSE06": 0.05}, "net_spin_μB": 0, "structure": "One Ge lies 1.35 Å beyond the sheet's outer plane of atoms, in a hollow, with 1 Se at 2.46 Å and 2 Ge at 2.63 Å. The sheet bends by 0.3 Å across the cell."}]}, {"charge": 1, "method": "HSE06", "net_spin_μB": 1, "structure": "One Ge lies 1.40 Å beyond the sheet's outer plane of atoms, with 1 Se at 2.47 Å and 2 Ge at 2.55 and 2.82 Å.", "largest_moments_μB": ["Ge 0.36", "Ge 0.17", "Se 0.14", "Ge 0.05"], "Bader_charges_e": ["Ge +0.37"], "one_electron_levels_in_the_gap_eV": {"HSE06": ["0.41: up, filled, 65% on Ge, 35% on Se", "1.77: up, empty, 64% on Ge, 36% on Se", "1.28: down, empty, 68% on Ge, 32% on Se"], "r²SCAN+rVV10 with spin–orbit coupling": ["0.34: filled", "0.95: empty", "1.38: empty", "1.46: empty"]}, "charge_correction_eV": 0.6, "nearest_atoms": ["Ge 0.00 0.00 2.58", "Se 0.27 1.77 0.87", "Ge -1.35 -1.44 0.96", "Ge 2.12 -1.35 1.29", "Se 0.38 -3.20 1.02"]}, {"charge": 0, "method": "HSE06", "net_spin_μB": 0, "structure": "One Ge lies 1.36 Å beyond the sheet's outer plane of atoms, in a hollow, with 1 Se at 2.48 Å and 2 Ge at 2.51 and 2.64 Å. Of the host's atoms, these have drawn apart: Ge–Se from 2.57 to 3.31 Å. The sheet bends by 0.2 Å across the cell.", "Bader_charges_e": ["Ge +0.21"], "one_electron_levels_in_the_gap_eV": {"HSE06": ["0.35: filled, 69% on Ge, 31% on Se", "1.84: empty, 64% on Ge, 36% on Se"], "r²SCAN+rVV10 with spin–orbit coupling": ["0.35 (×2): filled", "1.47 (×2): empty"]}, "nearest_atoms": ["Ge 0.00 0.00 2.69", "Se -0.32 1.73 0.93", "Ge 1.22 -1.54 1.13", "Ge -2.07 -1.32 1.72", "Se -0.45 -3.32 1.31"], "next_states_found": [{"higher_by_eV": {"HSE06": 0.06}, "net_spin_μB": 0, "structure": "One Se lies 1.74 Å outwards and 0.94 Å sideways from a site of Se, with 2 Ge at 2.42 and 2.44 Å. From it, that site's other neighbours are 1 Ge at 4.71 Å. One Ge lies 0.86 Å inwards and 0.88 Å sideways from a site of Ge, with 2 Se at 2.51 and 2.54 Å and 2 Ge at 2.54 and 2.67 Å. One Ge lies 1.24 Å outwards and 0.93 Å sideways from a site of Ge, with 2 Se at 2.44 and 2.73 Å and 1 Ge at 2.54 Å. Those two sites are 2.57 Å apart. The sheet bends by 0.4 Å across the cell."}]}, {"charge": -1, "method": "HSE06", "net_spin_μB": 1, "structure": "One Ge lies 1.42 Å beyond the sheet's outer plane of atoms, in a hollow, with 1 Se at 2.47 Å and 2 Ge at 2.58 Å. Of the host's atoms, these have drawn apart: Ge–Se from 2.57 to 3.20 Å and Ge–Se from 2.57 to 3.21 Å. The sheet bends by 0.3 Å across the cell.", "largest_moments_μB": ["Ge 0.32", "Ge 0.14", "Ge 0.13", "Se 0.09"], "Bader_charges_e": ["Ge +0.07"], "one_electron_levels_in_the_gap_eV": {"HSE06": ["0.20: up, filled, 62% on Ge, 38% on Se", "0.77: up, filled, 67% on Ge, 33% on Se", "0.37: down, filled, 68% on Ge, 32% on Se", "1.57: down, empty, 70% on Ge, 30% on Se"], "r²SCAN+rVV10 with spin–orbit coupling": ["0.28: filled", "0.40: filled", "0.77: filled", "1.29: empty"]}, "charge_correction_eV": 0.56, "nearest_atoms": ["Ge 0.00 0.00 2.93", "Se 0.01 1.58 1.03", "Ge 1.61 -1.64 1.75", "Ge -1.62 -1.63 1.75", "Se -0.01 -3.61 1.60"], "next_states_found": [{"higher_by_eV": {"HSE06": 0.08}, "net_spin_μB": 1, "structure": "One Se lies 1.47 Å outwards and 0.62 Å sideways from a site of Se, with 2 Ge at 2.45 and 2.51 Å. From it, that site's other neighbours are 1 Ge at 4.25 Å. One Ge lies 0.76 Å inwards and 1.04 Å sideways from a site of Ge, with 2 Ge at 2.50 and 2.65 Å and 2 Se at 2.55 Å. One Ge lies 1.41 Å outwards and 1.11 Å sideways from a site of Ge, with 2 Ge at 2.50 and 2.78 Å and 1 Se at 2.51 Å. Those two sites are 2.58 Å apart. The sheet bends by 0.5 Å across the cell."}, {"higher_by_eV": {"HSE06": 0.13}, "net_spin_μB": 1, "structure": "One Ge lies 1.17 Å beyond the sheet's outer plane of atoms, in a hollow, with 1 Se at 2.48 Å and 2 Ge at 2.58 and 2.71 Å. Of the host's atoms, these have drawn together: Ge–Ge from 3.94 to 2.73 Å and Ge–Se from 3.45 to 2.71 Å. Of the host's atoms, these have drawn apart: Ge–Se from 2.57 to 3.08 Å and Ge–Se from 2.57 to 3.36 Å. The sheet bends by 0.4 Å across the cell."}]}, {"charge": -2, "method": "HSE06", "net_spin_μB": 0, "structure": "One Ge lies 1.13 Å beyond the sheet's outer plane of atoms, in a hollow, with 1 Se at 2.48 Å and 2 Ge at 2.56 and 2.60 Å. Of the host's atoms, these have drawn together: Ge–Ge from 3.94 to 2.65 Å and Ge–Se from 3.45 to 2.70 Å. Of the host's atoms, these have drawn apart: Ge–Se from 2.57 to 3.05 Å, Ge–Se from 2.57 to 3.34 Å, Ge–Se from 2.57 to 3.40 Å and Ge–Se from 2.57 to 3.51 Å. The sheet bends by 0.5 Å across the cell.", "Bader_charges_e": ["Ge +0.13"], "one_electron_levels_in_the_gap_eV": {"HSE06": ["0.36: filled, 71% on Ge, 29% on Se"], "r²SCAN+rVV10 with spin–orbit coupling": ["0.38 (×2): filled"]}, "charge_correction_eV": 2.22, "nearest_atoms": ["Ge 0.00 0.00 2.11", "Se 0.12 1.93 0.55", "Ge -1.38 -1.53 0.58", "Ge 2.11 -1.03 1.00", "Se 0.57 -3.08 0.90"], "next_states_found": [{"higher_by_eV": {"HSE06": 0.23}, "net_spin_μB": 0, "structure": "One Ge lies 1.03 Å outwards and 0.40 Å sideways from a site of Ge, with 2 Se at 2.46 and 2.72 Å and 1 Ge at 2.55 Å. From it, that site's other neighbours are 1 Se at 3.45 Å. One Se lies 1.69 Å outwards and 0.64 Å sideways from a site of Se, with 2 Ge at 2.46 and 2.55 Å. From it, that site's other neighbours are 1 Ge at 4.27 Å. One Ge lies 0.49 Å inwards and 1.15 Å sideways from a site of Ge, with 2 Ge at 2.45 and 2.64 Å and 2 Se at 2.63 and 2.65 Å. One Ge lies 1.70 Å outwards and 0.91 Å sideways from a site of Ge, with 2 Ge at 2.45 and 2.55 Å and 1 Se at 2.55 Å. The sheet bends by 0.5 Å across the cell."}, {"higher_by_eV": {"HSE06": 0.38}, "net_spin_μB": 0, "structure": "One Ge lies 1.30 Å outwards and 0.99 Å sideways from a site of Ge, with 2 Se at 2.56 Å and 1 Ge at 2.59 Å. From it, that site's other neighbours are 1 Se at 4.42 Å. One Ge lies 1.51 Å beyond the sheet's outer plane of atoms, in a hollow, with 1 Se at 2.50 Å and 3 Ge at 2.56, 2.59 and 2.82 Å. Of the host's atoms, these have drawn apart: Ge–Se from 2.57 to 3.27 Å. The sheet bends by 0.5 Å across the cell."}]}], "lowest_neutral_shapes_of_the_search": [{"method": "r²SCAN+rVV10, roughly, in the small cell", "above_the_lowest_eV": 0.0, "net_spin_μB": 0, "structure": "One Ge lies 1.33 Å beyond the sheet's outer plane of atoms, in a hollow, with 1 Se at 2.48 Å and 2 Ge at 2.49 and 2.63 Å. Of the host's atoms, these have drawn apart: Ge–Se from 2.56 to 3.23 Å."}, {"method": "r²SCAN+rVV10, roughly, in the small cell", "above_the_lowest_eV": 0.07, "net_spin_μB": 0, "structure": "One Se lies 1.63 Å outwards and 0.88 Å sideways from a site of Se, with 2 Ge at 2.41 and 2.45 Å. From it, that site's other neighbours are 1 Ge at 4.55 Å. One Ge lies 0.90 Å inwards and 0.86 Å sideways from a site of Ge, with 2 Ge at 2.51 and 2.66 Å and 2 Se at 2.53 Å. One Ge lies 1.18 Å outwards and 0.93 Å sideways from a site of Ge, with 2 Se at 2.45 and 2.72 Å and 1 Ge at 2.51 Å. Those two sites are 2.57 Å apart. The sheet bends by 0.3 Å across the cell."}, {"method": "r²SCAN+rVV10, roughly, in the small cell", "above_the_lowest_eV": 0.16, "net_spin_μB": 0, "structure": "One Ge lies 1.32 Å beyond the sheet's outer plane of atoms, in a hollow, with 1 Se at 2.47 Å and 2 Ge at 2.52 Å."}, {"method": "r²SCAN+rVV10, roughly, in the small cell", "above_the_lowest_eV": 0.2, "net_spin_μB": 0, "structure": "One Ge lies 1.16 Å outwards and 0.89 Å sideways from a site of Ge, with 2 Se at 2.50 and 2.53 Å and 1 Ge at 2.61 Å. From it, that site's other neighbours are 1 Se at 4.02 Å. One Ge lies 1.61 Å beyond the sheet's outer plane of atoms, in a hollow, with 1 Se at 2.51 Å and 2 Ge at 2.54 and 2.61 Å."}], "the_same_neutral_atoms_as_another_defect": {"lower_by_eV": {"HSE06": 0.14, "r²SCAN+rVV10": 0.14}, "method": "HSE06", "net_spin_μB": 0, "structure": "One Se lies 1.84 Å outwards and 0.73 Å sideways from a site of Se, with 2 Ge at 2.37 and 2.45 Å. From it, that site's other neighbours are 2 Ge at 3.63 and 4.52 Å. One Ge lies 0.07 Å inwards and 0.69 Å sideways from a site of Se, with 1 Se at 2.37 Å and 3 Ge at 2.53, 2.57 and 2.63 Å. The sheet bends by 0.4 Å across the cell."}, "run_times": ["r²SCAN+rVV10 single point in our DFT code (48 atoms): 20 s on 4 vCPUs (AMD EPYC).", "r²SCAN+rVV10 rough relaxations of the search, up to eight in turn, in our DFT code, 18 runs (49 atoms): 214 to 2,034 s each on 4 vCPUs (AMD EPYC, Intel Xeon).", "relaxations with a learned potential, and not DFT (49 atoms): 16 s on one shared H100.", "relaxations with the learned potential PET-MAD, and not DFT (49 atoms): 149 s on 16 vCPUs (AMD EPYC).", "r²SCAN+rVV10 single point in our DFT code, 7 runs (100 to 101 atoms): 39 to 225 s each on 16 vCPUs (AMD EPYC, Intel Xeon).", "r²SCAN+rVV10 relaxation in our DFT code, 15 runs (101 atoms): 81 to 290 s each on 16 vCPUs (AMD EPYC, Intel Xeon).", "HSE06 single point in our DFT code (100 atoms): 10 s on one H200.", "HSE06 relaxation in our DFT code, 22 runs (101 atoms): 11 to 28 s each on one H200.", "r²SCAN+rVV10 search for a lower electronic state in our DFT code, 9 runs (101 atoms): 138 to 427 s each on 16 vCPUs (AMD EPYC, Intel Xeon).", "HSE06 search for a lower electronic state in our DFT code, 6 runs (101 atoms): 28 to 36 s each on one H200.", "HSE06 search for a lower electronic state in our DFT code, 3 runs (101 atoms): 2,166 to 2,753 s each on 16 vCPUs (Intel Xeon).", "screened hybrid single point in our DFT code (100 atoms): 30 s on one H200.", "screened hybrid single point with a search for a lower electronic state in our DFT code, 5 runs (101 atoms): 40 to 106 s each on one H200.", "rev-vdW-DF2 single point in our DFT code (100 atoms): 35 s on 16 vCPUs (AMD EPYC).", "rev-vdW-DF2 relaxation with a search for a lower electronic state in our DFT code, 5 runs (101 atoms): 92 to 248 s each on 16 vCPUs (AMD EPYC, Intel Xeon).", "r²SCAN+rVV10 spin–orbit single point in our DFT code (100 atoms): 13 s on one H200.", "r²SCAN+rVV10 spin–orbit single point with a search for a lower electronic state in our DFT code, 5 runs (101 atoms): 11 to 28 s each on one H200."]}